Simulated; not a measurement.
{"material": "PtSn₄ on InAs(110)", "family": "metallic compounds on III–V and II–VI semiconductors", "design": {"semiconductor": "InAs", "face": "(110)", "contact": "PtSn4"}, "name": "PtSn₄ on InAs(110)", "semiconductor": "InAs", "semiconductor_face": "(110)", "contact": "PtSn4", "contact_structure": "relaxed from COD 1522862", "contact_space_group": "Ccce", "spin": "none, so any magnetic order is left out", "terminating_element": null, "segregated_element": null, "method": "Periodic cells of alternating semiconductor and contact, each with two interfaces and its own orientation of the contact, which takes the strain. The learned potential PET-MAD chose each cell's endings and arrangement. Our DFT code then relaxed all but the semiconductor's middle in r²SCAN (PAW, 480 eV). A barrier joins r²SCAN's Fermi level to the bulk's HSE06 band edges through the electrostatic potential in that middle, with spin–orbit coupling in the valence edge. It and the interface energy are means of the cell's two interfaces. The interface energy is against the bulk semiconductor and the strained contact, whose strain energy is the learned potential's, at the chemical potentials given, which are in the middle of any range that is left free, and against the pure element for any added atoms. That with no reservoir has each cell at the potentials that favour it least, of those that the two crystals allow. A relaxation has settled once its forces are under 0.12 eV/Å and the next step promises under 0.03 eV, or once they are under 0.35 eV/Å and two steps have gained under 0.03 eV.", "check_against_measurements": {"summary": "This method failed its comparison with measurements on such contacts. Against 47 published barriers of cleanly laid contacts on III–V crystals, nearly all pure metals and two on an antimony-covered face, it was 0.30 eV off (root mean square), and 0.19 eV too low on average. The difference between two contacts on one crystal was 0.22 eV off, which is worse than the 0.17 eV of predicting none, though the difference between two semiconductors under one metal did beat that. These compounds, the ordered alloys and interface energies are unchecked. So these values are this method's, and aren't known to be a real contact's.", "properties": {}}, "notes": ["arsenic's chemical potential is against its layers as r²SCAN relaxed them, which lie much further apart than in grey arsenic", "every interface is clean and at 0 K; the search lets the outer 3 to 4 Å of each crystal mix, which for a reactive metal can take up most or all of the contact, as that may be only 11 Å thick", "the search is short and can miss the lowest arrangement, and the barriers have no image lowering or band bending", "the k-mesh is shifted to leave out the zone's centre, so states at a band's very edge aren't sampled; a negative barrier means that the Fermi level lies in the band, and its size is rough", "VASP supplied the band edges' small steps from the k-mesh to the true extrema, and the spin–orbit shift"], "caution": "Some of these results are doubtful; see the notes after them.", "electron_barrier_eV": -0.31, "hole_barrier_eV": 0.56, "hse06_band_gap_eV": 0.25, "interface_energy_J_per_m2": 0.47, "interface_energy_with_no_reservoir_J_per_m2": 0.59, "values_are": "means over the cells", "cells_without_a_result": 0, "barrier_standard_error_eV": 0.08, "barrier_standard_error_is": "from these cells' scatter", "chemical_potentials_against_the_elements_eV": {"In": -0.39, "As": -0.39, "Pt": -0.8, "Sn": -0.2}, "cells": [{"contact_face": "(010)", "contact_strains_percent": [0.1, -5.1], "area_angstrom2": 79.1, "formula": "As36In36Pt12Sn44", "electron_barrier_eV": -0.44, "hole_barrier_eV": 0.69, "interface_energy_J_per_m2": 0.43, "k_mesh": [4, 2, 1], "largest_force_eV_per_angstrom": 0.047, "relaxation_settled": true, "thickest_mixed_layer_angstrom": 0.0, "contact_atoms": 56, "contact_atoms_over_3.6_angstrom_from_the_semiconductors": 44, "structure_from_the_learned_potential": {"lattice_angstrom": [[0.0, 6.108, 0.0], [-12.957, 0.0, 0.0], [-3.233, 0.006, 43.62]], "species": ["Sn", "Sn", "Sn", "Sn", "Sn", "Sn", "Sn", "Sn", "Pt", "Pt", "Pt", "Pt", "Sn", "Sn", "Sn", "Sn", "Sn", "Sn", "As", "In", "As", "In", "In", "As", "In", "As", "In", "As", "As", "In", "As", "As", "As", "In", "In", "In", "In", "As", "In", "As", "In", "As", "In", "As", "In", "As", "In", "As", "In", "As", "In", "As", "In", "As", "In", "As", "In", "As", "In", "As", "In", "As", "In", "As", "In", "As", "In", "As", "In", "As", "In", "As", "In", "In", "In", "As", "As", "As", "In", "As", "As", "In", "As", "In", "As", "In", "In", "As", "In", "As", "Sn", "Sn", "Sn", "Sn", "Sn", "Sn", "Pt", "Pt", "Pt", "Pt", "Sn", "Sn", "Sn", "Sn", "Sn", "Sn", "Sn", "Sn", "Sn", "Sn", "Sn", "Sn", "Sn", "Sn", "Sn", "Sn", "Pt", "Pt", "Pt", "Pt", "Sn", "Sn", "Sn", "Sn", "Sn", "Sn", "Sn", "Sn"], "cartesian_positions_angstrom": [[-5.028, 2.756, -17.579], [-6.081, 5.819, -17.483], [-9.251, 4.634, -17.464], [-1.863, 1.564, -17.455], [-12.542, 5.625, -17.45], [-11.533, 2.502, -17.397], [-2.802, 4.771, -17.254], [-8.354, 1.694, -17.154], [-0.701, 3.56, -16.095], [-7.017, 3.806, -15.984], [-4.046, 0.737, -15.987], [-10.434, 0.43, -15.922], [-5.936, 1.947, -14.464], [-2.643, 2.595, -14.462], [-12.132, 4.938, -14.402], [-4.754, 4.774, -14.393], [-8.882, 4.847, -14.336], [-10.581, 2.426, -14.177], [-2.221, 1.452, -12.02], [0.017, 0.004, -11.916], [-6.442, 1.538, -11.862], [-4.384, 5.986, -11.805], [-8.624, 0.013, -11.799], [-10.789, 1.555, -11.71], [-2.137, 2.976, -9.811], [-0.047, 4.593, -9.754], [-6.459, 3.084, -9.688], [-4.269, 4.519, -9.664], [-8.604, 4.601, -9.663], [-10.802, 3.164, -9.63], [-2.151, 1.535, -7.59], [-6.46, 1.517, -7.565], [-10.814, 1.525, -7.561], [-0.021, 6.099, -7.555], [-4.294, 6.11, -7.535], [-8.635, 0.036, -7.514], [-10.797, 3.054, -5.399], [0.0, 4.581, -5.399], [-6.478, 3.054, -5.399], [-8.638, 4.581, -5.399], [-2.16, 3.054, -5.399], [-4.319, 4.581, -5.399], [-8.638, 0.0, -3.239], [-10.797, 1.527, -3.239], [-4.319, 0.0, -3.239], [-6.478, 1.527, -3.239], [0.0, 0.0, -3.239], [-2.16, 1.527, -3.239], [-6.478, 3.054, -1.08], [-8.638, 4.581, -1.08], [-2.16, 3.054, -1.08], [-4.319, 4.581, -1.08], [-10.797, 3.054, -1.08], [0.0, 4.581, -1.08], [-4.319, 0.0, 1.08], [-6.478, 1.527, 1.08], [0.0, 0.0, 1.08], [-2.16, 1.527, 1.08], [-8.638, 0.0, 1.08], [-10.797, 1.527, 1.08], [-2.16, 3.054, 3.239], [-4.319, 4.581, 3.239], [-10.797, 3.054, 3.239], [0.0, 4.581, 3.239], [-6.478, 3.054, 3.239], [-8.638, 4.581, 3.239], [0.0, 0.0, 5.399], [-2.16, 1.527, 5.399], [-8.638, 0.0, 5.399], [-10.797, 1.527, 5.399], [-4.319, 0.0, 5.399], [-6.478, 1.527, 5.399], [-2.164, 3.091, 7.513], [-10.779, 3.059, 7.533], [-6.506, 3.048, 7.554], [-4.342, 4.582, 7.563], [-12.946, 4.573, 7.566], [-8.635, 4.592, 7.59], [-4.334, 0.115, 9.631], [-2.138, 1.555, 9.667], [-10.761, 1.472, 9.664], [-12.951, 0.037, 9.684], [-6.535, 1.544, 9.756], [-8.628, 6.038, 9.808], [-4.328, 4.621, 11.716], [-2.164, 3.078, 11.8], [-10.885, 2.942, 11.8], [-12.94, 4.602, 11.861], [-6.476, 3.071, 11.909], [-8.717, 4.509, 12.013], [-4.118, 5.49, 14.187], [-2.411, 1.801, 14.337], [-5.665, 1.899, 14.397], [-11.244, 1.72, 14.383], [-9.131, 5.656, 14.454], [-12.44, 4.995, 14.467], [-3.962, 3.487, 15.924], [-10.533, 3.792, 15.974], [-0.544, 0.76, 15.982], [-7.176, 0.497, 16.081], [-1.881, 4.749, 17.155], [-9.282, 1.714, 17.228], [-5.06, 5.558, 17.407], [-8.347, 4.612, 17.439], [-6.066, 2.565, 17.444], [-2.769, 1.584, 17.477], [-12.56, 2.769, 17.487], [-11.511, 5.813, 17.57], [-11.519, 2.643, 20.294], [-5.04, 2.62, 20.292], [-8.303, 1.633, 20.197], [-1.801, 1.646, 20.32], [-12.543, 5.709, 20.332], [-6.013, 5.668, 20.277], [-9.28, 4.692, 20.283], [-2.77, 4.691, 20.172], [-10.402, 0.613, 21.809], [-3.908, 0.574, 21.804], [-7.168, 3.649, 21.791], [-0.663, 3.647, 21.829], [-12.496, 1.635, 23.465], [-6.028, 1.626, 23.31], [-9.288, 2.646, 23.282], [-2.778, 2.617, 23.348], [-11.513, 4.693, 23.327], [-5.071, 4.681, 23.387], [-8.273, 5.699, 23.325], [-1.816, 5.666, 23.321]]}, "structure_relaxed_in_r2scan": {"lattice_angstrom": [[0.0, 6.108, 0.0], [-12.957, 0.0, 0.0], [-3.237, 0.025, 43.571]], "species": ["Sn", "Sn", "Sn", "Sn", "Sn", "Sn", "Sn", "Sn", "Pt", "Pt", "Pt", "Pt", "Sn", "Sn", "Sn", "Sn", "Sn", "Sn", "As", "In", "As", "In", "In", "As", "In", "As", "In", "As", "As", "In", "As", "As", "As", "In", "In", "In", "In", "As", "In", "As", "In", "As", "In", "As", "In", "As", "In", "As", "In", "As", "In", "As", "In", "As", "In", "As", "In", "As", "In", "As", "In", "As", "In", "As", "In", "As", "In", "As", "In", "As", "In", "As", "In", "In", "In", "As", "As", "As", "In", "As", "As", "In", "As", "In", "As", "In", "In", "As", "In", "As", "Sn", "Sn", "Sn", "Sn", "Sn", "Sn", "Pt", "Pt", "Pt", "Pt", "Sn", "Sn", "Sn", "Sn", "Sn", "Sn", "Sn", "Sn", "Sn", "Sn", "Sn", "Sn", "Sn", "Sn", "Sn", "Sn", "Pt", "Pt", "Pt", "Pt", "Sn", "Sn", "Sn", "Sn", "Sn", "Sn", "Sn", "Sn"], "cartesian_positions_angstrom": [[-4.997, 2.762, -17.544], [-6.095, 5.825, -17.501], [-9.252, 4.632, -17.469], [-1.841, 1.54, -17.435], [-12.518, 5.594, -17.47], [-11.551, 2.469, -17.426], [-2.755, 4.762, -17.282], [-8.341, 1.686, -17.164], [-0.681, 3.538, -16.055], [-6.988, 3.829, -15.966], [-4.044, 0.713, -15.998], [-10.441, 0.427, -15.915], [-5.949, 1.906, -14.5], [-2.649, 2.562, -14.473], [-12.167, 5.0, -14.413], [-4.729, 4.736, -14.398], [-8.858, 4.886, -14.36], [-10.627, 2.465, -14.2], [-2.236, 1.457, -11.999], [0.006, 0.019, -11.922], [-6.456, 1.55, -11.862], [-4.405, 5.972, -11.834], [-8.631, 0.017, -11.83], [-10.797, 1.551, -11.716], [-2.147, 2.979, -9.812], [-0.045, 4.598, -9.752], [-6.464, 3.1, -9.702], [-4.274, 4.538, -9.655], [-8.614, 4.62, -9.669], [-10.8, 3.161, -9.656], [-2.15, 1.542, -7.578], [-6.464, 1.532, -7.563], [-10.815, 1.538, -7.56], [-0.019, 6.1, -7.568], [-4.297, 6.117, -7.545], [-8.636, 0.04, -7.528], [-10.797, 3.054, -5.399], [0.0, 4.581, -5.399], [-6.478, 3.054, -5.399], [-8.638, 4.581, -5.399], [-2.16, 3.054, -5.399], [-4.319, 4.581, -5.399], [-8.638, 0.0, -3.239], [-10.797, 1.527, -3.239], [-4.319, 0.0, -3.239], [-6.478, 1.527, -3.239], [0.0, 0.0, -3.239], [-2.16, 1.527, -3.239], [-6.478, 3.054, -1.08], [-8.638, 4.581, -1.08], [-2.16, 3.054, -1.08], [-4.319, 4.581, -1.08], [-10.797, 3.054, -1.08], [0.0, 4.581, -1.08], [-4.319, 0.0, 1.08], [-6.478, 1.527, 1.08], [0.0, 0.0, 1.08], [-2.16, 1.527, 1.08], [-8.638, 0.0, 1.08], [-10.797, 1.527, 1.08], [-2.16, 3.054, 3.239], [-4.319, 4.581, 3.239], [-10.797, 3.054, 3.239], [0.0, 4.581, 3.239], [-6.478, 3.054, 3.239], [-8.638, 4.581, 3.239], [0.0, 0.0, 5.399], [-2.16, 1.527, 5.399], [-8.638, 0.0, 5.399], [-10.797, 1.527, 5.399], [-4.319, 0.0, 5.399], [-6.478, 1.527, 5.399], [-2.16, 3.094, 7.53], [-10.777, 3.064, 7.546], [-6.5, 3.046, 7.57], [-4.339, 4.593, 7.561], [-12.945, 4.587, 7.565], [-8.63, 4.598, 7.58], [-4.323, 0.108, 9.66], [-2.139, 1.569, 9.673], [-10.754, 1.486, 9.656], [-12.945, 0.051, 9.704], [-6.524, 1.548, 9.757], [-8.627, 6.035, 9.815], [-4.316, 4.61, 11.725], [-2.152, 3.073, 11.837], [-10.883, 2.924, 11.834], [-12.935, 4.607, 11.864], [-6.469, 3.075, 11.93], [-8.712, 4.514, 12.004], [-4.141, 5.521, 14.21], [-2.384, 1.843, 14.373], [-5.69, 1.941, 14.422], [-11.209, 1.69, 14.397], [-9.134, 5.62, 14.48], [-12.422, 4.981, 14.498], [-3.96, 3.486, 15.931], [-10.532, 3.767, 16.003], [-0.514, 0.78, 15.981], [-7.172, 0.493, 16.069], [-1.867, 4.744, 17.2], [-9.248, 1.708, 17.3], [-5.084, 5.527, 17.441], [-8.324, 4.599, 17.437], [-6.039, 2.544, 17.479], [-2.773, 1.583, 17.484], [-12.571, 2.774, 17.527], [-11.485, 5.812, 17.556], [-11.535, 2.632, 20.293], [-5.032, 2.631, 20.298], [-8.311, 1.611, 20.207], [-1.801, 1.613, 20.291], [-12.539, 5.695, 20.3], [-6.021, 5.669, 20.275], [-9.294, 4.652, 20.268], [-2.759, 4.698, 20.181], [-10.408, 0.597, 21.802], [-3.922, 0.571, 21.79], [-7.163, 3.638, 21.783], [-0.684, 3.638, 21.812], [-12.499, 1.642, 23.424], [-6.035, 1.599, 23.311], [-9.278, 2.635, 23.288], [-2.805, 2.623, 23.319], [-11.5, 4.661, 23.314], [-5.079, 4.672, 23.372], [-8.277, 5.694, 23.303], [-1.809, 5.68, 23.289]]}}, {"contact_face": "(010)", "contact_strains_percent": [0.7, -5.6], "area_angstrom2": 79.1, "formula": "As36In36Pt12Sn44", "electron_barrier_eV": -0.46, "hole_barrier_eV": 0.71, "interface_energy_J_per_m2": 0.44, "k_mesh": [4, 2, 1], "largest_force_eV_per_angstrom": 0.044, "relaxation_settled": true, "thickest_mixed_layer_angstrom": 0.0, "contact_atoms": 56, "contact_atoms_over_3.6_angstrom_from_the_semiconductors": 44, "structure_from_the_learned_potential": {"lattice_angstrom": [[0.0, 6.108, 0.0], [-12.957, 0.0, 0.0], [2.148, -3.028, 43.625]], "species": ["Sn", "Sn", "Sn", "Sn", "Sn", "Sn", "Sn", "Sn", "Pt", "Pt", "Pt", "Pt", "Sn", "Sn", "Sn", "Sn", "Sn", "Sn", "As", "In", "As", "In", "In", "As", "In", "As", "In", "As", "As", "In", "As", "As", "As", "In", "In", "In", "In", "As", "In", "As", "In", "As", "In", "As", "In", "As", "In", "As", "In", "As", "In", "As", "In", "As", "In", "As", "In", "As", "In", "As", "In", "As", "In", "As", "In", "As", "In", "As", "In", "As", "In", "As", "In", "In", "In", "As", "As", "As", "In", "In", "As", "As", "As", "In", "As", "In", "In", "As", "In", "As", "Sn", "Sn", "Sn", "Sn", "Sn", "Sn", "Pt", "Pt", "Pt", "Pt", "Sn", "Sn", "Sn", "Sn", "Sn", "Sn", "Sn", "Sn", "Sn", "Sn", "Sn", "Sn", "Sn", "Sn", "Sn", "Sn", "Pt", "Pt", "Pt", "Pt", "Sn", "Sn", "Sn", "Sn", "Sn", "Sn", "Sn", "Sn"], "cartesian_positions_angstrom": [[-12.257, 2.742, -17.578], [-11.165, 5.802, -17.483], [-7.996, 4.648, -17.47], [-2.459, 1.57, -17.449], [-4.709, 5.601, -17.444], [-5.746, 2.484, -17.41], [-1.502, 4.773, -17.229], [-8.92, 1.703, -17.17], [-3.625, 3.541, -16.082], [-10.229, 3.796, -15.987], [-0.263, 0.732, -15.987], [-6.819, 0.428, -15.924], [-11.313, 1.933, -14.473], [-1.663, 2.593, -14.458], [-12.5, 4.766, -14.395], [-5.117, 4.954, -14.393], [-8.365, 4.84, -14.337], [-6.646, 2.432, -14.187], [-2.076, 1.446, -12.015], [-4.321, 0.013, -11.901], [-10.811, 1.54, -11.867], [-12.868, 5.983, -11.806], [-8.635, 0.014, -11.806], [-6.468, 1.56, -11.715], [-2.167, 2.975, -9.811], [-4.26, 4.588, -9.748], [-10.804, 3.082, -9.69], [-8.66, 4.605, -9.666], [-0.034, 4.518, -9.664], [-6.466, 3.164, -9.631], [-2.161, 1.536, -7.59], [-10.808, 1.518, -7.565], [-6.455, 1.526, -7.562], [-4.292, 6.101, -7.554], [-0.019, 6.11, -7.535], [-8.636, 0.035, -7.514], [-10.797, 3.054, -5.399], [0.0, 4.581, -5.399], [-6.478, 3.054, -5.399], [-8.638, 4.581, -5.399], [-2.16, 3.054, -5.399], [-4.319, 4.581, -5.399], [-8.638, 0.0, -3.239], [-10.797, 1.527, -3.239], [-4.319, 0.0, -3.239], [-6.478, 1.527, -3.239], [0.0, 0.0, -3.239], [-2.16, 1.527, -3.239], [-6.478, 3.054, -1.08], [-8.638, 4.581, -1.08], [-2.16, 3.054, -1.08], [-4.319, 4.581, -1.08], [-10.797, 3.054, -1.08], [0.0, 4.581, -1.08], [-4.319, 0.0, 1.08], [-6.478, 1.527, 1.08], [0.0, 0.0, 1.08], [-2.16, 1.527, 1.08], [-8.638, 0.0, 1.08], [-10.797, 1.527, 1.08], [-2.16, 3.054, 3.239], [-4.319, 4.581, 3.239], [-10.797, 3.054, 3.239], [0.0, 4.581, 3.239], [-6.478, 3.054, 3.239], [-8.638, 4.581, 3.239], [0.0, 0.0, 5.399], [-2.16, 1.527, 5.399], [-8.638, 0.0, 5.399], [-10.797, 1.527, 5.399], [-4.319, 0.0, 5.399], [-6.478, 1.527, 5.399], [-6.482, 3.092, 7.513], [-10.824, 3.059, 7.534], [-2.139, 3.048, 7.554], [-4.302, 4.582, 7.563], [-8.656, 4.574, 7.566], [-0.008, 4.592, 7.59], [-4.317, 0.115, 9.631], [-8.658, 0.037, 9.685], [-6.511, 1.555, 9.665], [-10.847, 1.471, 9.664], [-2.113, 1.542, 9.753], [-0.022, 6.035, 9.809], [-4.324, 4.618, 11.715], [-6.492, 3.08, 11.797], [-10.724, 2.939, 11.803], [-8.669, 4.603, 11.862], [-2.179, 3.069, 11.907], [-12.892, 4.506, 12.015], [-4.528, 5.492, 14.184], [-6.239, 1.8, 14.333], [-2.982, 1.905, 14.397], [-10.36, 1.717, 14.386], [-12.476, 5.657, 14.454], [-9.162, 4.989, 14.471], [-4.69, 3.489, 15.92], [-11.076, 3.793, 15.974], [-8.105, 0.764, 15.98], [-1.476, 0.5, 16.08], [-6.771, 4.75, 17.15], [-12.333, 1.719, 17.239], [-3.593, 5.557, 17.399], [-0.306, 4.615, 17.438], [-2.588, 2.565, 17.448], [-5.879, 1.584, 17.471], [-9.049, 2.772, 17.481], [-10.101, 5.817, 17.564], [-9.058, 5.713, 20.315], [-2.634, 5.667, 20.272], [-12.34, 4.697, 20.294], [-5.877, 4.7, 20.166], [-0.335, 1.644, 20.222], [-6.839, 1.651, 20.309], [-10.095, 2.655, 20.286], [-3.6, 2.614, 20.296], [-11.191, 0.615, 21.805], [-4.749, 0.573, 21.809], [-1.482, 3.64, 21.813], [-7.962, 3.673, 21.807], [-0.374, 5.65, 23.328], [-6.839, 5.618, 23.429], [-10.117, 4.675, 23.302], [-3.628, 4.689, 23.338], [-9.054, 1.638, 23.341], [-2.598, 1.624, 23.32], [-12.333, 2.565, 23.398], [-5.835, 2.605, 23.318]]}, "structure_relaxed_in_r2scan": {"lattice_angstrom": [[0.0, 6.108, 0.0], [-12.957, 0.0, 0.0], [2.128, -3.024, 43.586]], "species": ["Sn", "Sn", "Sn", "Sn", "Sn", "Sn", "Sn", "Sn", "Pt", "Pt", "Pt", "Pt", "Sn", "Sn", "Sn", "Sn", "Sn", "Sn", "As", "In", "As", "In", "In", "As", "In", "As", "In", "As", "As", "In", "As", "As", "As", "In", "In", "In", "In", "As", "In", "As", "In", "As", "In", "As", "In", "As", "In", "As", "In", "As", "In", "As", "In", "As", "In", "As", "In", "As", "In", "As", "In", "As", "In", "As", "In", "As", "In", "As", "In", "As", "In", "As", "In", "In", "In", "As", "As", "As", "In", "In", "As", "As", "As", "In", "As", "In", "In", "As", "In", "As", "Sn", "Sn", "Sn", "Sn", "Sn", "Sn", "Pt", "Pt", "Pt", "Pt", "Sn", "Sn", "Sn", "Sn", "Sn", "Sn", "Sn", "Sn", "Sn", "Sn", "Sn", "Sn", "Sn", "Sn", "Sn", "Sn", "Pt", "Pt", "Pt", "Pt", "Sn", "Sn", "Sn", "Sn", "Sn", "Sn", "Sn", "Sn"], "cartesian_positions_angstrom": [[-12.261, 2.752, -17.55], [-11.162, 5.812, -17.508], [-8.009, 4.639, -17.481], [-2.46, 1.556, -17.438], [-4.716, 5.598, -17.458], [-5.711, 2.47, -17.412], [-1.527, 4.775, -17.273], [-8.925, 1.693, -17.184], [-3.618, 3.54, -16.06], [-10.251, 3.819, -15.967], [-0.256, 0.713, -15.996], [-6.816, 0.427, -15.928], [-11.314, 1.919, -14.491], [-1.661, 2.544, -14.473], [-12.545, 4.731, -14.399], [-5.096, 5.002, -14.412], [-8.384, 4.886, -14.364], [-6.632, 2.452, -14.2], [-2.073, 1.448, -11.995], [-4.32, 0.018, -11.914], [-10.812, 1.541, -11.857], [-12.863, 5.96, -11.835], [-8.638, 0.014, -11.831], [-6.471, 1.549, -11.713], [-2.161, 2.976, -9.811], [-4.266, 4.593, -9.75], [-10.802, 3.099, -9.702], [-8.654, 4.619, -9.669], [-0.036, 4.535, -9.65], [-6.469, 3.16, -9.652], [-2.164, 1.541, -7.578], [-10.807, 1.531, -7.564], [-6.456, 1.535, -7.558], [-4.294, 6.099, -7.568], [-0.017, 6.117, -7.544], [-8.637, 0.039, -7.528], [-10.797, 3.054, -5.399], [0.0, 4.581, -5.399], [-6.478, 3.054, -5.399], [-8.638, 4.581, -5.399], [-2.16, 3.054, -5.399], [-4.319, 4.581, -5.399], [-8.638, 0.0, -3.239], [-10.797, 1.527, -3.239], [-4.319, 0.0, -3.239], [-6.478, 1.527, -3.239], [0.0, 0.0, -3.239], [-2.16, 1.527, -3.239], [-6.478, 3.054, -1.08], [-8.638, 4.581, -1.08], [-2.16, 3.054, -1.08], [-4.319, 4.581, -1.08], [-10.797, 3.054, -1.08], [0.0, 4.581, -1.08], [-4.319, 0.0, 1.08], [-6.478, 1.527, 1.08], [0.0, 0.0, 1.08], [-2.16, 1.527, 1.08], [-8.638, 0.0, 1.08], [-10.797, 1.527, 1.08], [-2.16, 3.054, 3.239], [-4.319, 4.581, 3.239], [-10.797, 3.054, 3.239], [0.0, 4.581, 3.239], [-6.478, 3.054, 3.239], [-8.638, 4.581, 3.239], [0.0, 0.0, 5.399], [-2.16, 1.527, 5.399], [-8.638, 0.0, 5.399], [-10.797, 1.527, 5.399], [-4.319, 0.0, 5.399], [-6.478, 1.527, 5.399], [-6.482, 3.095, 7.528], [-10.821, 3.065, 7.545], [-2.141, 3.046, 7.57], [-4.302, 4.593, 7.561], [-8.653, 4.588, 7.564], [-0.011, 4.598, 7.579], [-4.32, 0.108, 9.66], [-8.653, 0.052, 9.702], [-6.503, 1.571, 9.673], [-10.846, 1.486, 9.655], [-2.118, 1.546, 9.757], [-0.015, 6.034, 9.815], [-4.325, 4.614, 11.728], [-6.49, 3.076, 11.835], [-10.713, 2.92, 11.835], [-8.665, 4.608, 11.861], [-2.174, 3.078, 11.925], [-12.886, 4.511, 12.002], [-4.495, 5.526, 14.216], [-6.266, 1.85, 14.376], [-2.961, 1.963, 14.424], [-10.395, 1.685, 14.4], [-12.473, 5.617, 14.478], [-9.16, 4.958, 14.504], [-4.692, 3.494, 15.935], [-11.074, 3.769, 16.0], [-8.139, 0.779, 15.975], [-1.491, 0.487, 16.061], [-6.781, 4.75, 17.21], [-12.37, 1.714, 17.289], [-3.574, 5.531, 17.45], [-0.323, 4.604, 17.435], [-2.613, 2.538, 17.477], [-5.878, 1.591, 17.488], [-9.032, 2.778, 17.515], [-10.137, 5.823, 17.544], [-9.073, 5.692, 20.279], [-2.622, 5.66, 20.279], [-12.331, 4.659, 20.276], [-5.89, 4.699, 20.192], [-0.335, 1.621, 20.228], [-6.855, 1.602, 20.289], [-10.088, 2.652, 20.276], [-3.611, 2.621, 20.303], [-11.194, 0.612, 21.79], [-4.74, 0.575, 21.803], [-1.484, 3.629, 21.798], [-7.957, 3.647, 21.794], [-0.359, 5.655, 23.313], [-6.817, 5.624, 23.407], [-10.089, 4.666, 23.285], [-3.615, 4.674, 23.332], [-9.05, 1.612, 23.311], [-2.594, 1.604, 23.298], [-12.324, 2.596, 23.356], [-5.827, 2.629, 23.298]]}}, {"contact_face": "(110)", "contact_strains_percent": [-1.8, -5.1], "area_angstrom2": 79.1, "formula": "As36In37Pt11Sn35", "electron_barrier_eV": -0.1, "hole_barrier_eV": 0.35, "interface_energy_J_per_m2": 0.49, "rough_electron_barriers_at_the_semiconductors_upper_and_lower_faces_from_the_field_in_its_middle_eV": [-0.18, -0.02], "k_mesh": [4, 2, 1], "largest_force_eV_per_angstrom": 0.1, "relaxation_settled": true, "thickest_mixed_layer_angstrom": 0.0, "contact_atoms": 46, "contact_atoms_over_3.6_angstrom_from_the_semiconductors": 31, "structure_from_the_learned_potential": {"lattice_angstrom": [[0.0, 6.108, 0.0], [-12.957, 0.0, 0.0], [5.468, 3.107, 40.256]], "species": ["Sn", "Pt", "Pt", "Sn", "Sn", "Sn", "Sn", "Sn", "Pt", "Sn", "Pt", "Pt", "Sn", "Sn", "In", "In", "In", "In", "As", "As", "As", "As", "As", "As", "In", "In", "In", "In", "In", "In", "As", "As", "As", "In", "As", "In", "As", "In", "As", "In", "As", "In", "As", "In", "As", "In", "As", "In", "As", "In", "As", "In", "As", "In", "As", "In", "As", "In", "As", "In", "As", "In", "As", "In", "As", "In", "As", "In", "As", "As", "In", "As", "As", "In", "In", "In", "In", "As", "In", "As", "As", "As", "As", "As", "In", "In", "In", "Sn", "Sn", "Sn", "Pt", "Pt", "Sn", "Sn", "Sn", "Sn", "Sn", "Pt", "Sn", "Pt", "Sn", "Sn", "Sn", "Sn", "Sn", "Sn", "Sn", "Sn", "Sn", "Pt", "Pt", "Sn", "Sn", "Sn", "Sn", "Sn", "Sn", "Sn", "Sn"], "cartesian_positions_angstrom": [[-7.981, 3.67, -16.942], [0.342, 2.079, -17.738], [-6.21, 1.75, -17.567], [-1.589, 3.979, -17.323], [-2.964, 0.642, -15.606], [-9.331, 0.671, -15.754], [-12.226, 0.085, -15.914], [-6.206, 0.491, -15.165], [-4.366, 4.82, -14.326], [-12.57, 2.936, -15.093], [-8.124, 4.788, -14.478], [-1.226, 4.976, -14.715], [-6.275, 3.062, -13.649], [-9.921, 2.946, -13.977], [-2.583, 3.15, -13.346], [-4.388, 5.989, -11.903], [-8.561, 5.916, -12.067], [-0.15, 5.969, -12.362], [-6.493, 1.481, -11.557], [-10.76, 1.367, -11.961], [-2.203, 1.382, -11.554], [-12.915, 4.625, -9.932], [-4.313, 4.568, -9.657], [-8.662, 4.555, -9.768], [-6.491, 3.099, -9.504], [-10.818, 2.994, -9.807], [-2.106, 3.121, -9.569], [-8.691, 6.078, -7.589], [-4.297, 6.132, -7.539], [-12.915, 6.048, -7.638], [-6.503, 1.462, -7.471], [-10.813, 1.54, -7.59], [-2.106, 1.496, -7.51], [-10.797, 3.054, -5.399], [0.0, 4.581, -5.399], [-6.478, 3.054, -5.399], [-8.638, 4.581, -5.399], [-2.16, 3.054, -5.399], [-4.319, 4.581, -5.399], [-8.638, 0.0, -3.239], [-10.797, 1.527, -3.239], [-4.319, 0.0, -3.239], [-6.478, 1.527, -3.239], [0.0, 0.0, -3.239], [-2.16, 1.527, -3.239], [-6.478, 3.054, -1.08], [-8.638, 4.581, -1.08], [-2.16, 3.054, -1.08], [-4.319, 4.581, -1.08], [-10.797, 3.054, -1.08], [0.0, 4.581, -1.08], [-4.319, 0.0, 1.08], [-6.478, 1.527, 1.08], [0.0, 0.0, 1.08], [-2.16, 1.527, 1.08], [-8.638, 0.0, 1.08], [-10.797, 1.527, 1.08], [-2.16, 3.054, 3.239], [-4.319, 4.581, 3.239], [-10.797, 3.054, 3.239], [0.0, 4.581, 3.239], [-6.478, 3.054, 3.239], [-8.638, 4.581, 3.239], [0.0, 0.0, 5.399], [-2.16, 1.527, 5.399], [-8.638, 0.0, 5.399], [-10.797, 1.527, 5.399], [-4.319, 0.0, 5.399], [-6.478, 1.527, 5.399], [-8.669, 4.571, 7.543], [-6.487, 3.076, 7.538], [-4.317, 4.561, 7.534], [-12.946, 4.578, 7.554], [-2.152, 3.05, 7.559], [-10.817, 3.021, 7.596], [-8.669, 0.07, 9.62], [-12.937, 6.105, 9.705], [-6.475, 1.517, 9.684], [-4.345, 6.064, 9.687], [-2.177, 1.459, 9.685], [-10.816, 1.606, 9.87], [-0.104, 4.442, 11.78], [-8.517, 4.744, 11.819], [-4.342, 4.466, 11.818], [-6.56, 2.959, 11.906], [-2.24, 2.806, 11.94], [-10.653, 3.114, 12.151], [-7.608, 0.422, 13.613], [-0.99, 6.068, 13.719], [-4.694, 5.954, 14.042], [-9.524, 2.067, 14.431], [-2.825, 1.748, 14.326], [-11.235, 0.103, 14.628], [-5.067, 3.038, 15.108], [-11.677, 3.301, 15.347], [-1.881, 3.931, 15.564], [-8.385, 4.171, 15.643], [-4.214, 4.986, 16.924], [-8.901, 1.012, 16.856], [-10.678, 5.111, 17.198], [-2.453, 0.901, 16.833], [-5.99, 0.973, 17.207], [-12.572, 0.963, 17.329], [-6.532, 3.983, 18.036], [-13.114, 4.031, 18.154], [-3.372, 3.052, 18.712], [-9.939, 3.075, 18.789], [-3.841, -0.014, 19.542], [-10.521, -0.074, 19.903], [-5.71, 2.006, 19.83], [-12.256, 2.007, 19.793], [-7.555, 0.004, 19.998], [-0.967, -0.05, 20.314], [-8.006, 3.078, 21.089], [-1.599, 2.795, 21.246], [-4.82, 4.03, 21.59], [-11.427, 3.687, 21.75], [-5.337, 1.056, 22.455], [-11.803, 0.275, 23.763]]}, "structure_relaxed_in_r2scan": {"lattice_angstrom": [[0.0, 6.108, 0.0], [-12.957, 0.0, 0.0], [5.46, 3.128, 40.305]], "species": ["Sn", "Pt", "Pt", "Sn", "Sn", "Sn", "Sn", "Sn", "Pt", "Sn", "Pt", "Pt", "Sn", "Sn", "In", "In", "In", "In", "As", "As", "As", "As", "As", "As", "In", "In", "In", "In", "In", "In", "As", "As", "As", "In", "As", "In", "As", "In", "As", "In", "As", "In", "As", "In", "As", "In", "As", "In", "As", "In", "As", "In", "As", "In", "As", "In", "As", "In", "As", "In", "As", "In", "As", "In", "As", "In", "As", "In", "As", "As", "In", "As", "As", "In", "In", "In", "In", "As", "In", "As", "As", "As", "As", "As", "In", "In", "In", "Sn", "Sn", "Sn", "Pt", "Pt", "Sn", "Sn", "Sn", "Sn", "Sn", "Pt", "Sn", "Pt", "Sn", "Sn", "Sn", "Sn", "Sn", "Sn", "Sn", "Sn", "Sn", "Pt", "Pt", "Sn", "Sn", "Sn", "Sn", "Sn", "Sn", "Sn", "Sn"], "cartesian_positions_angstrom": [[-7.98, 3.632, -16.925], [0.384, 2.055, -17.796], [-6.197, 1.72, -17.598], [-1.615, 3.939, -17.333], [-2.958, 0.563, -15.584], [-9.216, 0.717, -15.862], [-12.154, 0.024, -15.998], [-6.208, 0.538, -15.174], [-4.469, 4.828, -14.302], [-12.587, 2.847, -15.169], [-8.128, 4.799, -14.482], [-1.121, 4.958, -14.72], [-6.318, 3.039, -13.624], [-9.964, 2.982, -13.996], [-2.592, 3.224, -13.366], [-4.413, 6.006, -11.883], [-8.566, 5.924, -12.079], [-0.138, 5.975, -12.367], [-6.522, 1.492, -11.522], [-10.757, 1.393, -11.968], [-2.221, 1.406, -11.608], [-12.92, 4.642, -9.918], [-4.314, 4.575, -9.644], [-8.671, 4.575, -9.758], [-6.496, 3.122, -9.487], [-10.815, 3.007, -9.81], [-2.107, 3.108, -9.599], [-8.699, 6.088, -7.587], [-4.298, 6.142, -7.538], [-12.92, 6.05, -7.636], [-6.508, 1.468, -7.468], [-10.82, 1.546, -7.59], [-2.11, 1.505, -7.515], [-10.797, 3.054, -5.399], [0.0, 4.581, -5.399], [-6.478, 3.054, -5.399], [-8.638, 4.581, -5.399], [-2.16, 3.054, -5.399], [-4.319, 4.581, -5.399], [-8.638, 0.0, -3.239], [-10.797, 1.527, -3.239], [-4.319, 0.0, -3.239], [-6.478, 1.527, -3.239], [0.0, 0.0, -3.239], [-2.16, 1.527, -3.239], [-6.478, 3.054, -1.08], [-8.638, 4.581, -1.08], [-2.16, 3.054, -1.08], [-4.319, 4.581, -1.08], [-10.797, 3.054, -1.08], [0.0, 4.581, -1.08], [-4.319, 0.0, 1.08], [-6.478, 1.527, 1.08], [0.0, 0.0, 1.08], [-2.16, 1.527, 1.08], [-8.638, 0.0, 1.08], [-10.797, 1.527, 1.08], [-2.16, 3.054, 3.239], [-4.319, 4.581, 3.239], [-10.797, 3.054, 3.239], [0.0, 4.581, 3.239], [-6.478, 3.054, 3.239], [-8.638, 4.581, 3.239], [0.0, 0.0, 5.399], [-2.16, 1.527, 5.399], [-8.638, 0.0, 5.399], [-10.797, 1.527, 5.399], [-4.319, 0.0, 5.399], [-6.478, 1.527, 5.399], [-8.664, 4.573, 7.543], [-6.482, 3.078, 7.541], [-4.314, 4.566, 7.541], [-12.947, 4.579, 7.552], [-2.152, 3.046, 7.565], [-10.813, 3.027, 7.595], [-8.648, 0.05, 9.649], [-12.933, 6.099, 9.712], [-6.474, 1.534, 9.681], [-4.353, 6.067, 9.709], [-2.178, 1.458, 9.677], [-10.802, 1.601, 9.851], [-0.086, 4.451, 11.795], [-8.528, 4.756, 11.874], [-4.363, 4.458, 11.832], [-6.59, 2.947, 11.93], [-2.221, 2.825, 11.93], [-10.664, 3.089, 12.151], [-7.549, 0.459, 13.618], [-0.957, 6.118, 13.72], [-4.671, 5.933, 14.075], [-9.524, 2.063, 14.41], [-2.84, 1.782, 14.304], [-11.208, 0.072, 14.649], [-5.112, 3.02, 15.094], [-11.706, 3.231, 15.391], [-1.917, 3.973, 15.588], [-8.4, 4.157, 15.69], [-4.249, 4.977, 16.892], [-8.888, 0.991, 16.824], [-10.682, 5.091, 17.172], [-2.481, 0.904, 16.784], [-5.993, 0.988, 17.21], [-12.591, 0.942, 17.325], [-6.547, 3.978, 18.036], [-13.127, 4.034, 18.188], [-3.396, 3.083, 18.743], [-9.927, 3.058, 18.801], [-3.845, -0.0, 19.506], [-10.533, -0.121, 19.904], [-5.723, 2.006, 19.836], [-12.23, 2.005, 19.779], [-7.577, 0.022, 20.024], [-0.998, -0.019, 20.37], [-8.01, 3.056, 21.071], [-1.557, 2.811, 21.203], [-4.79, 4.006, 21.551], [-11.411, 3.599, 21.82], [-5.311, 1.061, 22.441], [-11.805, 0.277, 23.849]]}}, {"contact_face": "(111)", "contact_strains_percent": [-1.3, -5.3], "area_angstrom2": 105.5, "formula": "As48In48Pt16Sn58", "electron_barrier_eV": -0.25, "hole_barrier_eV": 0.5, "interface_energy_J_per_m2": 0.53, "k_mesh": [4, 2, 1], "largest_force_eV_per_angstrom": 0.053, "relaxation_settled": true, "thickest_mixed_layer_angstrom": 0.0, "contact_atoms": 74, "contact_atoms_over_3.6_angstrom_from_the_semiconductors": 56, "structure_from_the_learned_potential": {"lattice_angstrom": [[-8.638, 0.0, 0.0], [-4.319, -12.216, 0.0], [-0.045, -6.105, 43.103]], "species": ["Sn", "Sn", "Sn", "Sn", "Pt", "Pt", "Pt", "Sn", "Pt", "Sn", "Sn", "Sn", "Sn", "Sn", "Sn", "Sn", "Sn", "Sn", "In", "In", "As", "As", "In", "In", "As", "As", "As", "As", "In", "In", "As", "As", "In", "In", "In", "As", "As", "In", "As", "In", "As", "In", "In", "As", "In", "As", "In", "As", "In", "As", "In", "As", "In", "As", "In", "As", "In", "As", "In", "As", "In", "As", "In", "As", "In", "As", "In", "As", "In", "As", "In", "As", "In", "As", "In", "As", "In", "As", "In", "As", "In", "As", "In", "As", "In", "As", "In", "As", "In", "As", "As", "In", "In", "As", "As", "As", "In", "In", "In", "In", "As", "In", "As", "In", "As", "As", "As", "As", "In", "In", "As", "As", "In", "In", "Sn", "Sn", "Sn", "Sn", "Pt", "Pt", "Pt", "Pt", "Sn", "Sn", "Sn", "Sn", "Sn", "Sn", "Sn", "Sn", "Sn", "Sn", "Sn", "Sn", "Sn", "Sn", "Pt", "Pt", "Pt", "Pt", "Sn", "Sn", "Sn", "Sn", "Sn", "Sn", "Sn", "Sn", "Sn", "Sn", "Sn", "Sn", "Sn", "Sn", "Sn", "Sn", "Pt", "Pt", "Pt", "Pt", "Sn", "Sn", "Sn", "Sn", "Sn", "Sn", "Sn", "Sn", "Sn", "Sn"], "cartesian_positions_angstrom": [[-11.185, -7.973, -17.475], [-4.856, -1.868, -17.438], [-7.68, -10.829, -17.115], [-9.535, -4.687, -17.109], [-7.37, -5.875, -15.947], [-9.841, -11.956, -15.935], [-5.565, -11.93, -15.878], [-12.09, -10.204, -15.768], [-3.011, -5.842, -15.889], [-5.19, -4.214, -15.728], [-5.189, -7.166, -14.723], [-7.682, -0.918, -14.709], [-3.39, -0.856, -14.502], [-9.5, -6.901, -14.513], [-7.828, -3.795, -14.23], [-6.37, -9.87, -14.216], [-9.498, -9.867, -14.209], [-2.345, -3.722, -14.208], [-4.719, -6.222, -12.019], [-8.211, -0.081, -11.996], [-6.844, -4.579, -11.847], [-10.391, -10.689, -11.815], [-8.993, -6.147, -11.744], [-3.932, -0.046, -11.738], [-6.059, -10.763, -11.734], [-2.557, -4.663, -11.735], [-4.314, -7.604, -9.768], [-8.637, -1.501, -9.774], [-6.542, -3.053, -9.702], [-10.783, -9.136, -9.704], [-8.608, -7.683, -9.668], [-4.336, -1.58, -9.668], [-2.164, -3.039, -9.682], [-6.408, -9.156, -9.661], [-4.278, -6.111, -7.564], [-6.439, -4.591, -7.562], [-10.841, -10.69, -7.57], [-0.027, -0.015, -7.565], [-2.113, -4.592, -7.552], [-4.364, 0.007, -7.541], [-6.506, -10.712, -7.544], [-8.595, -6.105, -7.535], [-6.478, -3.054, -5.399], [-8.638, -7.635, -5.399], [-2.16, -3.054, -5.399], [-4.319, -7.635, -5.399], [-6.478, -9.162, -5.399], [-4.319, -1.527, -5.399], [-10.797, -9.162, -5.399], [-8.638, -1.527, -5.399], [-4.319, 0.0, -3.239], [-6.478, -4.581, -3.239], [0.0, 0.0, -3.239], [-2.16, -4.581, -3.239], [-4.319, -6.108, -3.239], [-6.478, -10.689, -3.239], [-8.638, -6.108, -3.239], [-10.797, -10.689, -3.239], [-6.478, -9.162, -1.08], [-4.319, -1.527, -1.08], [-10.797, -9.162, -1.08], [-8.638, -1.527, -1.08], [-2.16, -3.054, -1.08], [-4.319, -7.635, -1.08], [-6.478, -3.054, -1.08], [-8.638, -7.635, -1.08], [-4.319, -6.108, 1.08], [-6.478, -10.689, 1.08], [-8.638, -6.108, 1.08], [-10.797, -10.689, 1.08], [-8.638, 0.0, 1.08], [-2.16, -4.581, 1.08], [-4.319, 0.0, 1.08], [-6.478, -4.581, 1.08], [-2.16, -3.054, 3.239], [-4.319, -7.635, 3.239], [-6.478, -3.054, 3.239], [-8.638, -7.635, 3.239], [-10.797, -9.162, 3.239], [-8.638, -1.527, 3.239], [-6.478, -9.162, 3.239], [-4.319, -1.527, 3.239], [-8.638, 0.0, 5.399], [-2.16, -4.581, 5.399], [-4.319, 0.0, 5.399], [-6.478, -4.581, 5.399], [-8.638, -6.108, 5.399], [-10.797, -10.689, 5.399], [-4.319, -6.108, 5.399], [-6.478, -10.689, 5.399], [-4.329, -7.665, 7.527], [-10.794, -9.154, 7.538], [-6.485, -3.034, 7.537], [-8.646, -1.516, 7.554], [-4.31, -1.545, 7.563], [-8.643, -7.631, 7.567], [-2.145, -3.065, 7.565], [-6.507, -9.182, 7.581], [-4.22, -6.066, 9.608], [-4.384, 0.009, 9.686], [-6.421, -4.609, 9.666], [-4.412, -12.178, 9.683], [-10.855, -10.697, 9.692], [-8.597, -6.126, 9.734], [-2.084, -4.534, 9.774], [-6.567, -10.652, 9.806], [-4.249, -7.759, 11.663], [-8.695, -1.545, 11.799], [-10.526, -9.318, 11.901], [-6.733, -3.293, 11.9], [-4.336, -1.468, 11.971], [-8.577, -7.537, 11.982], [-2.224, -3.156, 12.063], [-6.452, -9.283, 12.113], [-4.682, -5.996, 13.664], [-12.39, -12.198, 13.867], [-8.122, -11.814, 13.99], [-9.168, -5.794, 14.03], [-10.377, -10.458, 14.35], [-6.86, -4.499, 14.323], [-2.742, -4.319, 14.419], [-5.808, -10.529, 14.434], [-3.772, -8.76, 14.468], [-4.911, -2.694, 14.451], [-9.328, -8.351, 15.708], [-8.048, -2.473, 15.674], [-2.348, -1.978, 15.881], [-6.382, -8.336, 15.957], [-3.603, -4.911, 16.898], [-4.983, -11.111, 16.949], [-10.53, -11.058, 16.959], [-6.678, -5.111, 16.94], [-5.36, -1.604, 17.308], [-3.347, -7.764, 17.372], [-7.681, -10.605, 18.374], [-9.658, -4.512, 18.374], [-9.795, -8.883, 18.585], [-3.22, -2.753, 18.604], [-5.481, -8.934, 18.667], [-7.524, -2.836, 18.52], [-7.637, -7.248, 18.745], [-1.024, -1.172, 18.729], [-11.923, -10.109, 19.801], [-5.366, -3.989, 19.74], [-10.44, -6.759, 20.246], [-3.885, -0.654, 20.245], [-4.745, -6.797, 20.232], [-6.83, -0.7, 20.189], [-6.153, -9.545, 21.286], [-8.216, -3.421, 21.221], [-9.116, -9.569, 21.271], [-2.544, -3.464, 21.256], [-7.604, -6.241, 21.648], [-1.075, -0.128, 21.632], [-3.287, -9.055, 22.825], [-5.406, -2.972, 22.79], [-5.436, -7.374, 22.868], [-7.542, -1.265, 22.844], [-9.749, -7.414, 22.903], [-3.221, -1.314, 22.884], [-3.28, -5.711, 23.098], [-9.68, -11.838, 23.11], [-7.577, -8.584, 24.14], [-1.04, -2.451, 24.13], [-6.204, -5.262, 24.566], [-12.485, -11.382, 24.604], [-9.137, -5.315, 24.606], [-6.775, -11.416, 24.551], [-10.397, -7.989, 25.694], [-3.787, -1.874, 25.656]]}, "structure_relaxed_in_r2scan": {"lattice_angstrom": [[-8.638, 0.0, 0.0], [-4.319, -12.216, 0.0], [-0.067, -6.043, 43.123]], "species": ["Sn", "Sn", "Sn", "Sn", "Pt", "Pt", "Pt", "Sn", "Pt", "Sn", "Sn", "Sn", "Sn", "Sn", "Sn", "Sn", "Sn", "Sn", "In", "In", "As", "As", "In", "In", "As", "As", "As", "As", "In", "In", "As", "As", "In", "In", "In", "As", "As", "In", "As", "In", "As", "In", "In", "As", "In", "As", "In", "As", "In", "As", "In", "As", "In", "As", "In", "As", "In", "As", "In", "As", "In", "As", "In", "As", "In", "As", "In", "As", "In", "As", "In", "As", "In", "As", "In", "As", "In", "As", "In", "As", "In", "As", "In", "As", "In", "As", "In", "As", "In", "As", "As", "In", "In", "As", "As", "As", "In", "In", "In", "In", "As", "In", "As", "In", "As", "As", "As", "As", "In", "In", "As", "As", "In", "In", "Sn", "Sn", "Sn", "Sn", "Pt", "Pt", "Pt", "Pt", "Sn", "Sn", "Sn", "Sn", "Sn", "Sn", "Sn", "Sn", "Sn", "Sn", "Sn", "Sn", "Sn", "Sn", "Pt", "Pt", "Pt", "Pt", "Sn", "Sn", "Sn", "Sn", "Sn", "Sn", "Sn", "Sn", "Sn", "Sn", "Sn", "Sn", "Sn", "Sn", "Sn", "Sn", "Pt", "Pt", "Pt", "Pt", "Sn", "Sn", "Sn", "Sn", "Sn", "Sn", "Sn", "Sn", "Sn", "Sn"], "cartesian_positions_angstrom": [[-11.194, -8.022, -17.497], [-4.869, -1.928, -17.47], [-7.686, -10.867, -17.098], [-9.503, -4.711, -17.062], [-7.353, -5.928, -15.935], [-9.835, -12.016, -15.926], [-5.574, -11.974, -15.882], [-12.119, -10.207, -15.732], [-3.0, -5.874, -15.887], [-5.188, -4.229, -15.676], [-5.18, -7.21, -14.73], [-7.694, -0.962, -14.741], [-3.4, -0.9, -14.487], [-9.503, -6.935, -14.499], [-7.826, -3.796, -14.259], [-6.389, -9.88, -14.25], [-9.532, -9.859, -14.26], [-2.357, -3.725, -14.229], [-4.738, -6.22, -12.05], [-8.209, -0.076, -12.042], [-6.856, -4.557, -11.85], [-10.391, -10.668, -11.836], [-9.004, -6.128, -11.765], [-3.929, -0.035, -11.766], [-6.056, -10.732, -11.741], [-2.577, -4.635, -11.734], [-4.306, -7.584, -9.769], [-8.644, -1.473, -9.778], [-6.551, -3.037, -9.712], [-10.776, -9.13, -9.716], [-8.61, -7.662, -9.669], [-4.34, -1.556, -9.667], [-2.171, -3.02, -9.686], [-6.402, -9.139, -9.667], [-4.276, -6.105, -7.576], [-6.438, -4.576, -7.562], [-10.846, -10.678, -7.566], [-0.033, -0.008, -7.573], [-2.113, -4.579, -7.552], [-4.366, 0.017, -7.55], [-6.509, -10.698, -7.542], [-8.592, -6.098, -7.546], [-6.478, -3.054, -5.399], [-8.638, -7.635, -5.399], [-2.16, -3.054, -5.399], [-4.319, -7.635, -5.399], [-6.478, -9.162, -5.399], [-4.319, -1.527, -5.399], [-10.797, -9.162, -5.399], [-8.638, -1.527, -5.399], [-4.319, 0.0, -3.239], [-6.478, -4.581, -3.239], [0.0, 0.0, -3.239], [-2.16, -4.581, -3.239], [-4.319, -6.108, -3.239], [-6.478, -10.689, -3.239], [-8.638, -6.108, -3.239], [-10.797, -10.689, -3.239], [-6.478, -9.162, -1.08], [-4.319, -1.527, -1.08], [-10.797, -9.162, -1.08], [-8.638, -1.527, -1.08], [-2.16, -3.054, -1.08], [-4.319, -7.635, -1.08], [-6.478, -3.054, -1.08], [-8.638, -7.635, -1.08], [-4.319, -6.108, 1.08], [-6.478, -10.689, 1.08], [-8.638, -6.108, 1.08], [-10.797, -10.689, 1.08], [-8.638, 0.0, 1.08], [-2.16, -4.581, 1.08], [-4.319, 0.0, 1.08], [-6.478, -4.581, 1.08], [-2.16, -3.054, 3.239], [-4.319, -7.635, 3.239], [-6.478, -3.054, 3.239], [-8.638, -7.635, 3.239], [-10.797, -9.162, 3.239], [-8.638, -1.527, 3.239], [-6.478, -9.162, 3.239], [-4.319, -1.527, 3.239], [-8.638, 0.0, 5.399], [-2.16, -4.581, 5.399], [-4.319, 0.0, 5.399], [-6.478, -4.581, 5.399], [-8.638, -6.108, 5.399], [-10.797, -10.689, 5.399], [-4.319, -6.108, 5.399], [-6.478, -10.689, 5.399], [-4.33, -7.671, 7.511], [-10.795, -9.163, 7.55], [-6.486, -3.032, 7.543], [-8.649, -1.517, 7.55], [-4.308, -1.544, 7.559], [-8.645, -7.637, 7.558], [-2.144, -3.07, 7.575], [-6.507, -9.184, 7.586], [-4.248, -6.081, 9.603], [-4.382, 0.009, 9.695], [-6.442, -4.618, 9.643], [-4.403, -12.199, 9.701], [-10.855, -10.701, 9.695], [-8.612, -6.143, 9.738], [-2.104, -4.556, 9.757], [-6.556, -10.663, 9.79], [-4.282, -7.749, 11.653], [-8.668, -1.57, 11.81], [-10.59, -9.287, 11.912], [-6.685, -3.31, 11.905], [-4.331, -1.51, 11.956], [-8.595, -7.553, 11.978], [-2.203, -3.178, 12.06], [-6.453, -9.29, 12.114], [-4.684, -6.019, 13.683], [-12.402, -12.199, 13.871], [-8.134, -11.723, 13.868], [-9.148, -5.772, 14.001], [-10.385, -10.471, 14.33], [-6.843, -4.506, 14.329], [-2.73, -4.354, 14.406], [-5.813, -10.573, 14.43], [-3.76, -8.763, 14.575], [-4.891, -2.696, 14.487], [-9.377, -8.326, 15.737], [-7.956, -2.439, 15.728], [-2.314, -2.023, 15.883], [-6.408, -8.38, 15.942], [-3.579, -4.911, 16.903], [-4.956, -11.123, 16.96], [-10.526, -11.05, 16.947], [-6.665, -5.082, 16.963], [-5.351, -1.588, 17.348], [-3.313, -7.747, 17.428], [-7.649, -10.581, 18.387], [-9.66, -4.49, 18.385], [-9.779, -8.897, 18.609], [-3.229, -2.764, 18.619], [-5.471, -8.917, 18.659], [-7.517, -2.818, 18.556], [-7.63, -7.241, 18.742], [-1.034, -1.178, 18.764], [-11.934, -10.112, 19.773], [-5.38, -3.988, 19.759], [-10.425, -6.725, 20.265], [-3.864, -0.636, 20.263], [-4.761, -6.774, 20.244], [-6.831, -0.664, 20.217], [-6.146, -9.556, 21.292], [-8.208, -3.42, 21.25], [-9.145, -9.588, 21.285], [-2.562, -3.496, 21.268], [-7.608, -6.245, 21.662], [-1.069, -0.138, 21.666], [-3.301, -9.061, 22.787], [-5.417, -2.988, 22.774], [-5.443, -7.359, 22.888], [-7.537, -1.248, 22.872], [-9.764, -7.42, 22.92], [-3.234, -1.317, 22.902], [-3.278, -5.715, 23.128], [-9.676, -11.842, 23.157], [-7.588, -8.607, 24.131], [-1.055, -2.462, 24.137], [-6.207, -5.213, 24.581], [-12.464, -11.321, 24.618], [-9.157, -5.304, 24.622], [-6.775, -11.401, 24.58], [-10.422, -7.974, 25.689], [-3.829, -1.857, 25.658]]}}], "notes_on_the_results": {"notes": ["at electron barriers under 0.11 eV the Fermi level is inside r²SCAN's own conduction band, whose electrons may hold the barrier up", "the search could add or remove atoms at the chemical potentials given, as if from a reservoir, and the interface energy includes what that gained; had the two crystals been their only source, with pure elements left over, the same cells would give 0.59 J/m², or less if those elements reacted in turn"]}, "run_times": ["structure search with the learned potential PET-MAD, 8 runs (113 to 173 atoms): 508 to 958 s each on 16 vCPUs (AMD EPYC, Intel Xeon).", "r²SCAN relaxation in our DFT code, 3 runs (119 to 128 atoms): 177 to 277 s each on 16 vCPUs (AMD EPYC, Intel Xeon).", "r²SCAN single point in our DFT code (128 atoms): 1,512 s on 16 vCPUs (Intel Xeon).", "r²SCAN single point in our DFT code, 2 runs (119 to 128 atoms): 104 to 144 s each on 16 vCPUs (AMD EPYC).", "r²SCAN relaxation in our DFT code (170 atoms): 150 s on 60 vCPUs (AMD EPYC).", "r²SCAN single point in our DFT code (170 atoms): 227 s on 60 vCPUs (Intel Xeon)."]}